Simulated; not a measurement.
{"material": "amorphous As₂₁Ge₁₅Te₄₉Se₁₅", "nominal_atomic_percent": {"As": 21.0, "Ge": 15.0, "Se": 15.0, "Te": 49.0}, "how_its_cells_were_made": "A learned potential (a NEP) cooled 6 melts of about 100 atoms (starting temperature 1200 K) at 0.7 K/ps, under 0.3 GPa, and another, PET-MAD, annealed them. VASP, in r²SCAN+rVV10 without spin, then relaxed each glass's atoms and volume at 0 K. The melts were cooled under a load, which was chosen to bring six trial glasses near their measured densities. So fast a quench leaves more disorder than a real glass has, and the composition may really crystallise or unmix.", "cell": "Number 6 of 6. One cell's values scatter about the glass's.", "atoms_in_the_cell": {"As": 22, "Ge": 15, "Se": 15, "Te": 50}, "structure": {"method": "A learned potential's quench, last relaxed in r²SCAN+rVV10 by our DFT code.", "cubic_cell_side_angstrom": 14.831, "positions_angstrom": {"As": [[13.66, 14.2, 7.98], [4.91, 11.3, 4.33], [9.89, 11.05, 10.56], [8.67, 6.89, 14.37], [3.69, 13.02, 5.7], [7.74, 0.34, 12.73], [9.37, 2.03, 13.64], [14.63, 9.59, 13.73], [11.62, 8.7, 8.38], [14.41, 5.58, 1.69], [4.93, 1.0, 6.16], [11.56, 4.06, 6.02], [1.88, 9.18, 1.96], [1.04, 11.06, 12.09], [4.18, 1.95, 9.7], [6.58, 0.12, 2.94], [6.88, 14.47, 5.37], [8.72, 13.19, 13.99], [2.43, 11.51, 2.56], [4.37, 14.66, 10.97], [12.76, 8.68, 12.29], [13.9, 11.36, 10.58]], "Ge": [[5.76, 5.35, 1.09], [8.15, 7.39, 8.94], [14.36, 2.85, 8.29], [7.23, 8.76, 4.38], [12.89, 7.58, 6.4], [4.05, 4.53, 12.28], [13.49, 3.86, 4.42], [8.73, 9.45, 12.02], [3.78, 8.13, 3.12], [4.99, 6.87, 6.77], [12.46, 6.78, 13.87], [3.87, 2.67, 2.77], [12.9, 3.62, 11.66], [12.61, 10.66, 7.29], [1.64, 7.27, 11.43]], "Se": [[5.89, 8.98, 2.38], [13.9, 4.84, 13.53], [6.34, 9.55, 12.21], [5.6, 2.99, 1.08], [10.5, 5.43, 13.84], [0.01, 2.62, 10.67], [12.42, 1.44, 7.88], [5.66, 3.19, 11.15], [4.2, 0.22, 2.88], [3.79, 5.82, 2.42], [9.08, 7.27, 11.12], [6.0, 1.21, 8.29], [9.32, 9.08, 7.67], [2.86, 5.5, 10.41], [12.62, 4.03, 2.18]], "Te": [[14.31, 5.36, 7.46], [8.71, 0.05, 10.31], [10.81, 12.59, 12.47], [12.86, 0.81, 2.33], [6.68, 12.32, 2.31], [13.16, 9.95, 4.85], [1.3, 2.31, 1.57], [0.32, 5.83, 4.28], [1.69, 6.83, 14.01], [5.92, 12.04, 12.56], [3.68, 4.57, 6.92], [5.4, 3.39, 5.11], [11.6, 4.89, 9.84], [11.16, 12.0, 1.91], [2.2, 2.92, 13.41], [1.15, 12.88, 0.71], [7.74, 12.37, 9.69], [0.18, 10.79, 8.29], [1.54, 1.62, 7.1], [4.62, 12.24, 0.25], [11.37, 12.89, 7.8], [3.28, 9.09, 14.57], [3.48, 0.48, 13.37], [4.23, 11.84, 7.99], [9.54, 9.18, 3.37], [9.88, 0.19, 0.68], [9.3, 0.57, 5.73], [9.44, 11.85, 4.18], [7.11, 6.37, 5.32], [12.88, 7.71, 1.44], [9.82, 2.9, 4.28], [13.59, 12.0, 14.35], [14.05, 7.32, 10.45], [5.82, 6.12, 13.39], [1.39, 11.75, 4.98], [14.11, 14.01, 10.63], [3.32, 8.58, 5.65], [10.95, 6.38, 5.04], [5.65, 8.1, 9.0], [8.22, 5.9, 1.92], [2.5, 13.37, 9.61], [2.76, 9.5, 10.8], [0.21, 1.53, 4.42], [9.18, 3.62, 10.32], [9.8, 9.31, 14.42], [13.23, 13.02, 3.39], [6.8, 10.73, 6.07], [8.31, 4.92, 8.03], [14.06, 1.1, 14.7], [11.5, 1.44, 12.18]]}}, "density": {"method": "The volume that VASP's r²SCAN+rVV10 gave after the learned potential's quench.", "known_error": "It was about 4% under the measured density in 32 chalcogenide glasses and films.", "g_per_cm3": 5.24}, "thermal_conductivity": {"method": "Calculated by the harmonic theory of Allen and Feldman, in r²SCAN+rVV10 without spin, by our plane-wave PAW DFT code. That relaxed the cell's atoms again at its volume, to 0.003 eV/Å, and found its force constants by perturbation theory, at 300 eV and Γ. They were interpolated to 4×4×4 wavevectors. The long-ranged forces of the Born charges are left out in this cell, where the filled and empty levels at that k-point, which may be a defect's, lie within 0.5 eV, and the levels there are smeared by 0.05 eV. A mode's diffusivity sums its couplings to the others by the heat flux, and we gave that sum's delta function a Gaussian's standard deviation of 0.3 meV, which is four spacings of the lower half of the modes. The modes have Bose–Einstein statistics, and the structure is frozen at every temperature. Anharmonicity, the long free paths of sound waves, any electrons' heat and a film's interfaces are left out.", "known_error": "It usually reads low, and it failed its check on changes. For about 35 chalcogenide glasses and films at room temperature, it gave a median of about 0.75 of the measured value, and 0.6 to 1.15 for eight in ten. Most bulk selenides read about 0.7, as did Ge₂Sb₂Te₅, the best-measured film, while one laboratory's films and two Te-rich glasses mostly read high. It followed the changes among bulk Ge–Ga–Se glasses, but among like tellurides it did worse than assuming none. Other temperatures are unchecked, and many such glasses soften or crystallise below 600 K.", "at_300_k_w_per_m_k": 0.139, "along_x_y_and_z_at_300_k_w_per_m_k": [0.115, 0.163, 0.14], "by_temperature_w_per_m_k": {"100 K": 0.131, "150 K": 0.136, "200 K": 0.138, "250 K": 0.139, "300 K": 0.139, "400 K": 0.14, "500 K": 0.14, "600 K": 0.14}}, "run_times": ["r²SCAN+rVV10 relaxation, perturbation theory and Allen–Feldman sums in our DFT code (102 atoms): 3,040 s on 16 vCPUs (AMD EPYC)."]}